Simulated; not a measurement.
{"formula": "NiO", "space_group": "Fm-3m", "property": "the electronic and static permittivities, Born charges and optical vibrations at Γ", "method": {"name": "the dielectric response, starting from the crystal as relaxed in HSE06", "program": "our DFT code", "run_in": "HSE06", "as_run": ["Our DFT code calculated the response to a field and the vibrations at Γ by perturbation theory in HSE06, for the relaxed crystal, in its magnetic order and averaged over that order's domains."], "by_quantity": ["birefringence: HSE06, of the electrons alone, at long wavelengths; in size", "refractive index: HSE06, of the electrons alone, at long wavelengths"], "in_general": "Perturbation theory gives the electronic permittivity and, except in most magnets, the Born charges. Where it can't take the ground state's functional, another stands in. Harmonic vibrations give the ions' part. Against measurements, r²SCAN's electronic permittivity was typically 5% off (HSE06's 2%), at worst 31% high or 66% low, and the top frequency 3%. Across 120 crystals, r²SCAN's static permittivity was typically 4% off below 20, and 21% above. Our DFT code gives the electrons' response and force constants. A repeat uses VASP. Our own scripts take slopes where runs give only forces or Berry phases, impose symmetry and sum rules, find the modes, and apply Gonze and Lee's formulas."}, "values": {"electronic_permittivity": 5.11, "static_permittivity": 12.2, "refractive_index": 2.261, "birefringence": 0, "lowest_optical_vibration_at_Γ_in_cm⁻¹": 381, "highest_vibration_at_Γ_without_the_longitudinal_shift_in_cm⁻¹": 381, "highest_vibration_at_Γ_with_the_longitudinal_shift_in_cm⁻¹": 590}, "structure": {"cell": {"a": 4.175}, "sites": [["Ni", "4a", 0, 0, 0], ["O", "4b", 0.5, 0.5, 0.5]], "relaxed_in": "HSE06", "starting_structure": "a measured one from the Crystallography Open Database"}, "notes_on_the_results": {"notes": ["Our DFT code calculated the response to a field and the vibrations at Γ by perturbation theory in HSE06, for the relaxed crystal, in its magnetic order and averaged over that order's domains.", "Electronic permittivity ε∞, with the ions held: 5.11. Well below the gap and above the vibrations, the mean gives a refractive index of 2.261.", "Born charges in e, as means over directions: Ni +2.19, O −2.19.", "Static permittivity, with the ions free and the cell held: 12.2. The ions' part comes from the vibration at 381 cm⁻¹, whose kinetic energy is 79% O and 21% Ni.", "Optical vibrations at Γ, without the longitudinal shift, in cm⁻¹: 381* (×3). Those marked * are infrared-active. With the field that a long polar wave brings, the highest frequency in any direction is 590 cm⁻¹."]}, "run_times": {"this_calculation": ["Our DFT code, HSE06 DFPT Γ-point phonons with their ground state (4 atoms, 500 k-points, spin-polarised): 3.5 min on 16 vCPUs (Intel Xeon).", "Our DFT code, HSE06 single point (4 atoms, 108 k-points, spin-polarised): 20 s on 16 vCPUs (Intel Xeon).", "Our DFT code, HSE06 DFPT permittivity and Born charges with their ground state (4 atoms, 108 k-points, 144-point k-mesh for the field's response in a reduced basis, 48-point k-mesh for the exact exchange in that response, spin-polarised): 1.7 min on 16 vCPUs (Intel Xeon).", "Together these used 89 vCPU-minutes."]}}